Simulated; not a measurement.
{"step": "Si–H → bare Si + H on a nearby anion", "site": "a dangling bond on Si, backed by three O", "place": "5.8 Å into the amorphous SiO₂ from interface 1, Si(001) under nitrided SiO₂", "stack": "nitrided SiO₂ on Si(001)", "series": ["the step X–H → bare X + H on a nearby anion (X is the site's own atom), at the dangling bonds in a stack of nitrided SiO₂ on Si(001)"], "model": "The clean cell has 262 atoms and is 12.2 × 12.2 Å in the plane. It repeats 18 Å of Si and 12 Å of amorphous SiO₂, with no vacuum. In the plane the Si has r²SCAN's lattice constant (a = 5.444 Å). The film is one small, fully bonded network of about 2.3 g/cm³, which stands in for the glass. It has six N atoms near interface 1 and three near interface 2, but its band edges and permittivity are taken as the pure oxide's. The channel's atoms with one, two and three bonds to O or N number 4, 4 and 2 at interface 1, and 4, 6 and 1 at interface 2. The cell is one of 48 networks that were annealed by switching bonds under a model of springs, with five H atoms on chosen sorts of site. The learned potential PET-MAD relaxed the lowest, and r²SCAN chose among eight for a low energy, a clean gap, a small field in the channel and a usual density. The cell was aged until 47 anneals and pushes with PET-MAD proposed nothing that r²SCAN put 0.01 eV lower. r²SCAN then relaxed its atoms and its period. A real interface has many local structures, and this is only one.", "method": "Plane-wave PAW DFT in our DFT code, with waves that fade out about a cutoff of 510 eV and end at 561, the one k-point (¼, ¼, ¼) and 0.01 eV of Gaussian smearing. A model of springs sketched routes for this step, with its possible partners and the sides from which they meet. A learned potential followed those, and proposed 4 routes. The meta-GGA r²SCAN took a single point at each one's top, and relaxed the ends of the lowest 2, with all atoms free in a fixed lattice. It ran a climbing-image nudged elastic band of five inner images on 2 of them, and the one with about the lowest top is given, with a preference for the named bonds and for low ends. The screened hybrid HSE06 then relaxed that route's ends and band again. The values in the double range-separated hybrid HISS are single points on HSE06's structures. The values in the GGA RPBE are single points on r²SCAN's structures. The periodic images of each stage's fitted dipole are removed by this study's own model of layered dielectrics. Every functional's start, top and end were solved with a search for lower electronic states. This is one step at one site of one model, and another mechanism can be lower. The energies have no vibrations, tunnelling or temperature.", "known_errors": "Against 10 measured activation energies of H₂'s reaction with dangling bonds and of the H's loss, with zero-point terms, HSE06 was 0.35 eV off on average (16% of their size). That missed our marks, but beat predicting no change between like cases. The others' mean misses were: HISS 0.36 eV (17%), r²SCAN 0.39 eV (18%). At the Si and Ge of a channel, its barriers counted from H₂ in the gas were on average 0.33 eV too low (21%), and its energies to free an H atom 0.48 eV too high (18%). Some of the measured barriers count from H₂ dissolved in the oxide, which could move that first error by 0.1 eV (6%) either way. Those are all in Si, SiGe, SiC or SiO₂, and no other material's, passivant's or step's energy was checked. In 162 cases drawn at random, a wider search from another seed found a top over 0.1 eV lower in r²SCAN for 11, by up to 1.05 eV (65% of its barrier). In 124 cases, VASP's r²SCAN barrier on the same structures differed by 0.01 eV on average (0.9%).", "conventions": "The reaction energy is the end's less the start's. Each is this route's own local minimum, with the reactants or the products side by side, and their lowest form can lie well under it. Atoms keep their numbers in the clean stack, but for added ones and the site's own H, which follow those, and z runs across the layers. Each near atom is given in one periodic image, so a bond may cross the cell's edge. An IAO charge is an atom's charge in our DFT code's intrinsic atomic orbitals.", "bonds_in_HSE06": {"broken": ["Si147–O206", "Si147–H263"], "formed": ["O206–H263"]}, "barrier_eV": {"HSE06": 3.64, "HISS": 3.93, "r²SCAN": 3.63, "RPBE": 3.41}, "reverse_barrier_eV": {"HSE06": 1.19, "HISS": 1.28, "r²SCAN": 1.03, "RPBE": 1.05}, "reaction_energy_eV": {"HSE06": 2.46, "HISS": 2.65, "r²SCAN": 2.6, "RPBE": 2.35}, "agreement_of_the_functionals": {"spread_of_the_barrier": "0.52 eV, or 14% of HSE06's barrier", "all_give_the_reaction_energy_one_sign": true}, "paths": {"HSE06": {"distance_along_it_angstrom": [0.0, 0.85, 1.85, 2.48, 3.3, 3.97, 4.81], "uncorrected_energy_eV": [0.0, 0.4, 3.64, 2.82, 2.63, 2.54, 2.46], "lengths_angstrom": {"Si147–O206": [1.63, 1.66, 2.09, 2.46, 2.64, 2.65, 2.65], "Si147–H263": [1.46, 1.45, 1.59, 2.18, 2.57, 2.78, 2.96], "O206–H263": [2.49, 2.24, 1.28, 0.97, 0.96, 0.96, 0.96]}}, "r²SCAN": {"distance_along_it_angstrom": [0.0, 0.83, 1.9, 2.69, 3.41, 4.05, 4.86], "uncorrected_energy_eV": [0.0, 0.33, 3.63, 2.9, 2.77, 2.68, 2.6], "lengths_angstrom": {"Si147–O206": [1.63, 1.66, 2.12, 2.55, 2.61, 2.68, 2.61], "Si147–H263": [1.46, 1.45, 1.59, 2.29, 2.59, 2.76, 2.93], "O206–H263": [2.5, 2.28, 1.28, 0.97, 0.97, 0.96, 0.97]}}}, "hydrogen's_vibrations_in_r²SCAN": {"moving_atoms_with_all_others_held": ["H263"], "harmonic_modes_per_cm": {"start": [836, 903, 2341], "top": ["1237i", 677, 1861], "end": [414, 946, 3612]}, "zero_point_energy_to_add_eV": {"barrier": {"H": -0.096, "D": -0.068}, "reverse_barrier": {"H": -0.151, "D": -0.107}, "reaction_energy": {"H": 0.055, "D": 0.039}}}, "rates": {"about": "Estimates as (kT/h) exp(−barrier/kT), with any zero-point term above, and with no entropy or tunnelling. They are for atoms that already lie as at that end, so the supply of a reactant isn't in them. A barrier under 0.15 eV has none, nor has a path with no top between its ends, or an end that is held or that lies over a dip. The isotope ratio is from the harmonic partition functions of the modes above. An error of 0.1 eV is a factor of 18 at 125 °C, and of 6 at 400 °C.", "forward at 125 °C": {"log10_per_second": {"HSE06": -31.9, "HISS": -35.6, "r²SCAN": -31.8, "RPBE": -29.0}, "spread_in_decades": 6.6, "rate_over_that_with_D_for_every_moving_H": 2.3}, "forward at 400 °C": {"log10_per_second": {"HSE06": -13.4, "HISS": -15.6, "r²SCAN": -13.3, "RPBE": -11.7}, "spread_in_decades": 3.9, "rate_over_that_with_D_for_every_moving_H": 1.8}, "reverse at 125 °C": {"log10_per_second": {"HSE06": -0.2, "HISS": -1.4, "r²SCAN": 1.8, "RPBE": 1.5}, "spread_in_decades": 3.2, "rate_over_that_with_D_for_every_moving_H": 4.1}, "reverse at 400 °C": {"log10_per_second": {"HSE06": 5.4, "HISS": 4.7, "r²SCAN": 6.6, "RPBE": 6.4}, "spread_in_decades": 1.9, "rate_over_that_with_D_for_every_moving_H": 2.5}}, "electrons_in_HSE06": {"gap of Si, eV": 1.13, "start": {"iao_charges": {"H263": -0.19, "Si147": 1.58, "O206": -0.91}}, "top": {"iao_charges": {"H263": 0.19, "Si147": 1.17, "O206": -0.89}, "localised orbitals over the valence edge of Si": [{"eV": -1.27, "spin": "both", "filling": 1.0, "largest_shares": {"Si147": 0.2, "O206": 0.15, "H263": 0.14, "O196": 0.05}}]}, "end": {"iao_charges": {"H263": 0.41, "Si147": 0.91, "O206": -0.82}, "localised orbitals over the valence edge of Si": [{"eV": -1.08, "spin": "both", "filling": 1.0, "largest_shares": {"Si147": 0.46, "O199": 0.09, "O196": 0.07}}]}}, "ends_in_HSE06": {"start": [{"atom": "H263", "bonds_angstrom": {"Si147": 1.459}}, {"atom": "Si147", "bonds_angstrom": {"H263": 1.459, "O196": 1.627, "O199": 1.628, "O206": 1.631}, "bond_angles_degrees": [104.0, 107.4, 108.9, 108.9, 113.6, 113.9]}, {"atom": "O206", "bonds_angstrom": {"Si156": 1.628, "Si147": 1.631}, "bond_angles_degrees": [152.9]}], "end": [{"atom": "H263", "bonds_angstrom": {"O206": 0.965}}, {"atom": "Si147", "bonds_angstrom": {"O199": 1.654, "O196": 1.663}, "bond_angles_degrees": [97.9]}, {"atom": "O206", "bonds_angstrom": {"H263": 0.965, "Si156": 1.637}, "bond_angles_degrees": [112.6]}]}, "near_atoms_in_HSE06_angstrom": {"start": {"H263": [0.62, -1.14, -0.3], "O206": [-0.67, 0.97, -0.64], "Si147": [-0.31, -0.51, -1.23], "O249": [0.16, -0.49, 2.31], "Si156": [-0.33, 2.31, 0.21], "O196": [-1.6, -1.48, -1.42], "O199": [0.38, -0.47, -2.71], "O259": [-0.69, 2.1, 1.77], "Si161": [1.75, -0.29, 2.38], "O190": [2.44, -1.26, 1.3], "O226": [1.23, 2.76, 0.14], "Si179": [-0.91, -1.68, 2.55], "O239": [-2.32, -1.32, 1.89], "O200": [1.43, 1.83, -2.54], "O238": [-0.36, -3.03, 1.89], "Si176": [1.68, 0.35, -3.18], "O231": [-1.14, 3.56, -0.38], "O211": [1.31, -3.65, -0.04], "O248": [2.98, -0.19, -2.38], "O209": [-3.69, 0.71, 0.96], "Si183": [-0.09, -4.04, 0.69], "Si159": [-2.0, -3.04, -1.57], "Si175": [-3.79, -0.82, 1.53], "O253": [-1.27, -3.91, -0.42], "O227": [1.45, -3.34, -2.72], "Si177": [-4.69, 1.98, 1.2], "O205": [-3.21, 4.01, -1.87]}, "top, those over 0.1 Å from the start": {"H263": [0.0, 0.0, 0.0], "O206": [-0.61, 1.01, -0.51], "Si147": [-0.18, -0.87, -1.32], "Si156": [-0.3, 2.4, 0.26], "O196": [-1.57, -1.64, -1.66], "O199": [0.46, -0.6, -2.79], "O226": [1.25, 2.88, 0.17], "O231": [-1.13, 3.64, -0.32], "Si159": [-2.06, -3.18, -1.62]}, "end, those over 0.1 Å from the start": {"H263": [-1.83, 1.08, -0.32], "O206": [-0.96, 1.35, -0.61], "Si147": [0.03, -1.01, -1.27], "Si156": [-0.33, 2.55, 0.31], "O196": [-1.44, -1.69, -1.63], "O199": [0.53, -0.71, -2.82], "O259": [-0.63, 2.19, 1.85], "O200": [1.31, 1.72, -2.55], "O231": [-1.0, 3.95, -0.1], "O248": [3.09, -0.11, -2.44], "Si159": [-2.02, -3.18, -1.61], "O253": [-1.32, -4.01, -0.39], "O205": [-3.11, 3.97, -1.69]}}, "other_routes_in_r²SCAN": ["Its top lies 0.04 eV over the given one's."], "run_times": ["r²SCAN relaxation in our DFT code (262 atoms): 54 s on 16 vCPUs (AMD EPYC).", "r²SCAN single point with a search for lower states in our DFT code, 4 runs (262 atoms): 115 to 733 s each on 16 vCPUs (AMD EPYC, Intel Xeon).", "sketches of the reaction's routes from a model of springs: 5 s on 2 vCPUs (Intel Xeon).", "searches for saddles and their ends with a learned potential, and not DFT (262 atoms): 46 s on one shared H100.", "r²SCAN single point in our DFT code, 4 runs (262 atoms): 47 to 258 s each on 16 vCPUs (AMD EPYC, Intel Xeon).", "r²SCAN relaxation of a reaction's end in our DFT code, 4 runs (262 atoms): 106 to 247 s each on 16 vCPUs (Intel Xeon, Intel Xeon 6975P-C).", "r²SCAN elastic band in our DFT code, 2 runs (262 atoms): 672 to 699 s each on 16 vCPUs (AMD EPYC).", "HSE06 relaxation in our DFT code (262 atoms): 19 s on one H200.", "HSE06 single point with a search for lower states in our DFT code (262 atoms): 33 s on one H200.", "HSE06 relaxation of a reaction's end in our DFT code, 2 runs (262 atoms): 268 to 516 s each on 16 vCPUs (AMD EPYC, Intel Xeon).", "HSE06 elastic band in our DFT code (262 atoms): 3,108 s on 32 vCPUs (Intel Xeon).", "HSE06 single point with a search for lower states in our DFT code, 3 runs (262 atoms): 37 to 41 s each on one H100.", "HISS single point with a search for lower states in our DFT code, 3 runs (262 atoms): 55 to 71 s each on one H100.", "HISS single point with a search for lower states in our DFT code (262 atoms): 62 s on one H200.", "RPBE single point with a search for lower states in our DFT code, 4 runs (262 atoms): 83 to 108 s each on 16 vCPUs (AMD EPYC, Intel Xeon).", "r²SCAN displacements of hydrogen in our DFT code, 3 runs (262 atoms): 319 to 478 s each on 16 vCPUs (Intel Xeon)."]}